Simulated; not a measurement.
{"formula": "BaZrSi3O9", "space_group": "P-6c2", "property": "Seebeck coefficient against doping and temperature", "of": {"carriers": "electrons"}, "method": {"name": "Boltzmann equation at a constant relaxation time, on HSE06's bands with spin–orbit coupling, as our own script fitted them to its levels and r²SCAN's", "program": "The DFT code and BoltzTraP2 26.3.1", "known_error": "In our only tests with gaps over 1 eV in r²SCAN, on three oxides and TiCoSb, whose gaps reach 2.2 eV, it fell short of all 14 measured coefficients, typically by a third. Our checks add no k-points between the lines that a note describes, so a value can occasionally be off by several times what they show, above all where many bands cross near an edge, as in a supercell."}, "notes": ["Each mass is that of one parabolic band with as many electrons and the same conductivity or Seebeck coefficient.", "The values without an axis are for grains of all orientations side by side.", "While one sign of carrier conducts, the coefficient depends on how the relaxation time changes with energy, and not on its length. The second set of values has scattering in proportion to the density of states, which in doped crystals missed measurements by more, nearly always falling short, and sometimes had the wrong sign.", "The highest power factor is sought among the dopings of 10¹⁷ to 10²¹ per cm³ that give the coefficient the carriers' own sign, and leave the Fermi level within 0.5 eV of the gap.", "Doping only moves the Fermi level in the static crystal's bands, which is crude at 10²¹ per cm³. Phonon drag and polarons are left out, and whether the crystal can be so doped or so heated isn't calculated.", "The remaining notes are on the crystal's structure and ground state.", "The gap in r²SCAN is typically 20 to 30% too narrow, by our tests."], "values": {"net_doping_per_cm3": [1e+18, 1e+19, 1e+20, 1e+21], "seebeck_coefficient_microvolt_per_K": {"300 K": [-615, -421, -250, -93], "600 K": [-721, -523, -327, -135], "900 K": [-757, -559, -361, -164]}, "seebeck_coefficient_with_scattering_by_density_of_states_microvolt_per_K": {"300 K": [-453, -258, -85, -81], "600 K": [-612, -415, -228, -109], "900 K": [-689, -491, -297, -128]}, "seebeck_coefficient_by_axis_microvolt_per_K": {"a": {"300 K": [-540, -346, -175, -18], "600 K": [-644, -446, -251, -64], "900 K": [-696, -497, -300, -115]}, "c": {"300 K": [-654, -458, -279, -104], "600 K": [-738, -540, -342, -143], "900 K": [-766, -568, -369, -169]}}, "conductivity_over_relaxation_time_1e18_per_ohm_m_s": {"300 K": [0.02, 0.2, 1.8, 14], "600 K": [0.014, 0.14, 1.4, 12], "900 K": [0.012, 0.12, 1.2, 11]}, "conductivity_over_relaxation_time_by_axis_1e18_per_ohm_m_s": {"a": {"300 K": [0.01, 0.099, 0.74, 2.7], "600 K": [0.0039, 0.038, 0.35, 1.9], "900 K": [0.0023, 0.023, 0.22, 1.5]}, "c": {"300 K": [0.04, 0.4, 3.8, 36], "600 K": [0.035, 0.35, 3.5, 33], "900 K": [0.031, 0.31, 3.1, 29]}}, "fermi_level_above_the_conduction_band_bottom_eV": {"300 K": [-0.1, -0.04, 0.02, 0.11], "600 K": [-0.29, -0.17, -0.05, 0.1], "900 K": [-0.5, -0.32, -0.14, 0.07]}, "conductivity_mass_in_electron_masses": {"300 K": [1.4, 1.4, 1.6, 2.1], "600 K": [2.0, 2.0, 2.0, 2.3], "900 K": [2.4, 2.4, 2.4, 2.6]}, "seebeck_mass_in_electron_masses": {"300 K": [2.6, 2.6, 3.2, 3.3], "600 K": [2.9, 2.9, 2.9, 2.6], "900 K": [2.6, 2.6, 2.5, 2.3]}, "highest_power_factor_over_relaxation_time_1e10_W_per_m_K2_s": {"300 K": 16, "600 K": 25, "900 K": 29}, "doping_at_that_power_factor_per_cm3": {"300 K": 4e+20, "600 K": 6e+20, "900 K": 8e+20}, "seebeck_coefficient_at_that_power_factor_microvolt_per_K": {"300 K": -154, "600 K": -180, "900 K": -187}, "gap_of_these_bands_eV": 6.52}, "structure": {"cell": {"a": 6.785, "c": 10.059}, "sites": [["Ba", "2a", 0, 0, 0], ["Zr", "2c", "1/3", "2/3", 0], ["Si", "6k", 0.4436, 0.054, 0.25], ["O", "6k", 0.4213, 0.2842, 0.25], ["O", "12l", 0.0857, 0.4061, 0.117]], "relaxed_in": "r²SCAN", "starting_structure": "a calculated one from the Materials Project"}, "ground_state": {"method": "r²SCAN", "program": "dft", "energy_above_hull_meV_per_atom": 0, "magnetic_order": "none"}, "notes_on_the_results": {"notes": ["The bands are r²SCAN's, corrected by a fit to HSE06's own levels at 36 k-points. Near the edges the fit misses a point that is left out of it by about 3 meV, on average.", "The bands have a gap of 6.52 eV, against a gap of 5.38 eV in r²SCAN with spin–orbit coupling.", "Within 0.3 eV of their bottom, the conduction bands have minima at Γ (one valley), at K (2 valleys, in one spin–orbit branch, 0.05 eV higher), at M (one valley, in one spin–orbit branch, 0.07 eV higher) and at Γ (one valley, 0.29 eV higher). Valleys with a barrier of under 15 meV between them count as one. Where the coupling parts the spins, a valley that is named for a point may lie beside it. Where two bands cross, the interpolation can make the crossing look like a valley.", "The sums count the calculated bands' states within 1.2 eV of the band edges, with BoltzTraP2's limit on the Fermi function's argument (fd._FD_XMAX) set to 60. For the second set, our script finds the mean squared velocity at each energy in bins of 0.005 meV, on up to eight randomly shifted k-meshes.", "BoltzTraP2 interpolated the bands from 171 k-points that symmetry leaves distinct, and misses further points near the edges by about 1 meV. The crystal's lattice planes lie up to 10.1 Å apart, so each k-point near a band edge was put on a line of 16 across the zone, at right angles to those planes. As a check, the sums were repeated with lines of half as many, and with a Fourier series that is smoother from one line to the next, each time with other random shifts. That changes the given tables of Seebeck coefficients and conductivities by 5% or less, with a coefficient's size taken as at least 86 μV/K and at most 500."]}, "run_times": {"this_property": ["r²SCAN+SOC single point with band energies, 4 runs (28 atoms, 48 k-points): from 18 s (bands at 4 k-points) to 69 s (bands at 83 k-points) on 16 vCPUs (AMD EPYC), summing to 2.4 min.", "Gaussian-process model of a hybrid's correction to the bands, 3 runs: 1 to 2 s each on 4 vCPUs (Intel Xeon), summing to 4 s.", "HSE06+SOC single point with band energies, 5 runs (28 atoms, 18 k-points, bands at 6 k-points, light settings): 2.0 to 4.8 min each on 32 vCPUs, summing to 16 min.", "r²SCAN+SOC single point with band energies, 2 runs (28 atoms, 48 k-points): 86 s (bands at 49 k-points) and 2.1 min (bands at 48 k-points) on 16 vCPUs (Intel Xeon).", "BoltzTraP2, band interpolation and Boltzmann transport, 3 runs (28 atoms, 40 bands): from 42 s (95 irreducible k-points) to 46 s (171 irreducible k-points) on 4 vCPUs (AMD EPYC), summing to 2.2 min.", "BoltzTraP2, band interpolation and search for valleys (28 atoms, 40 bands, 80 irreducible k-points): 2 s on 4 vCPUs (AMD EPYC).", "Together these used 10 vCPU-hours."]}}